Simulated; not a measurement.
{"series": "A metal's adatom takes a ligand from the terrace and desorbs (the metal and its face: W on W(110); the atoms of that element that it already has: 0; its other ligands, which are O atoms: 2; the atoms of that element on the cell's terrace: 4)", "what_changes": "the element that it takes", "about": "These values are gathered from the members' own records, and the series may have further members that aren't given here. A pair of members is compared in the methods that have both. The methods disagree on it if two put it in opposite orders, each by more than any stated margin, and it's otherwise too close to tell if one is within that margin. Signs are counted likewise. A percentage is null where the mean size is within the margin. Agreement between methods doesn't show that they're right.", "quantities": [{"quantity": "the barrier to the ligand's uptake, from the lowest earlier minimum, in eV", "methods_and_checks": ["Plane-wave PAW DFT on slabs in the DFT code, with no zero-point terms. A learned potential proposed the structures, r²SCAN+rVV10 converged them, and any other method is a single point on those. This sort of step hasn't been checked against measurements. In a related check of 14 measured bonds of H, O, Cl and I atoms to metals, r²SCAN+rVV10 overbound by a mean 12% (28% in the four with a halogen), where RPBE erred by 5%. RPBE has no dispersion term, so can put a state that dispersion binds, as it does a large adsorbed molecule, far too high. The methods' agreement is therefore also counted without it. Each member's path starts from just one arrangement. So a difference of several tenths of an eV, or as much as a barrier itself, may only reflect the side from which the ligand comes, or a missed path."], "members": [{"member": "F", "note": "Its own record lists a doubt. It counts from a form of the surface 0.20 eV below the prepared one. One of its adsorbed product's ligands still sits in a hollow of the terrace. The barrier counts from before a move of 1.7 Å to the path's start, whose own saddle wasn't located. Its path ends 0.17 eV above the lowest adsorbed product found. ", "rev-vdW-DF2": 1.12, "RPBE": 1.22}, {"member": "Cl", "note": "Its own record lists a doubt. The barrier counts from before a move of 2.3 Å to the path's start, whose own saddle wasn't located. ", "r²SCAN+rVV10": 0.96, "rev-vdW-DF2": 0.89, "RPBE": 0.97}]}, {"quantity": "the reaction energy of the ligand's uptake, to the lowest adsorbed product found, in eV", "methods_and_checks": ["Plane-wave PAW DFT on slabs in the DFT code, with no zero-point terms. A learned potential proposed the structures, r²SCAN+rVV10 converged them, and any other method is a single point on those. This sort of step hasn't been checked against measurements. In a related check of 14 measured bonds of H, O, Cl and I atoms to metals, r²SCAN+rVV10 overbound by a mean 12% (28% in the four with a halogen), where RPBE erred by 5%. RPBE has no dispersion term, so can put a state that dispersion binds, as it does a large adsorbed molecule, far too high. The methods' agreement is therefore also counted without it."], "members": [{"member": "F", "note": "Its own record lists a doubt. It counts from a form of the surface 0.20 eV below the prepared one. One of its adsorbed product's ligands still sits in a hollow of the terrace.", "r²SCAN+rVV10": -0.14, "rev-vdW-DF2": -0.12, "RPBE": -0.19}, {"member": "Cl", "note": "Its own record lists a doubt.", "r²SCAN+rVV10": 0.42, "rev-vdW-DF2": 0.39, "RPBE": 0.06}], "agreement": {"margin": 0.03, "all methods but RPBE": {"on_each_member's_sign": {"agree": 2, "disagree": 0}, "on_each_pair's_order": {"agree": 1, "disagree": 0}}, "all methods": {"on_each_member's_sign": {"agree": 2, "disagree": 0}, "on_each_pair's_order": {"agree": 1, "disagree": 0}}, "rev-vdW-DF2 against r²SCAN+rVV10": {"on_each_member's_sign": {"agree": 2, "disagree": 0}, "on_each_pair's_order": {"agree": 1, "disagree": 0}, "mean_difference": -0.005, "mean_absolute_difference_as_percent_of_the_mean_size": 8.9, "mean_absolute_difference_in_changes_between_members_as_percent_of_their_mean_size": 8.9}, "RPBE against r²SCAN+rVV10": {"on_each_member's_sign": {"agree": 2, "disagree": 0}, "on_each_pair's_order": {"agree": 1, "disagree": 0}, "mean_difference": -0.205, "mean_absolute_difference_as_percent_of_the_mean_size": 73.2, "mean_absolute_difference_in_changes_between_members_as_percent_of_their_mean_size": 55.4}}}, {"quantity": "the desorption energy of the lowest adsorbed product found, in eV", "methods_and_checks": ["Plane-wave PAW DFT on slabs in the DFT code, with no zero-point terms. A learned potential proposed the structures, r²SCAN+rVV10 converged them, and any other method is a single point on those. This sort of step hasn't been checked against measurements. In a related check of 14 measured bonds of H, O, Cl and I atoms to metals, r²SCAN+rVV10 overbound by a mean 12% (28% in the four with a halogen), where RPBE erred by 5%. RPBE has no dispersion term, so can put a state that dispersion binds, as it does a large adsorbed molecule, far too high. The methods' agreement is therefore also counted without it."], "members": [{"member": "F", "note": "Its own record lists a doubt. One of its adsorbed product's ligands still sits in a hollow of the terrace.", "r²SCAN+rVV10": 5.9, "rev-vdW-DF2": 5.33, "RPBE": 3.94}, {"member": "Cl", "note": "Its own record lists a doubt.", "r²SCAN+rVV10": 5.78, "rev-vdW-DF2": 5.38, "RPBE": 4.02}], "agreement": {"margin": 0.03, "all methods but RPBE": {"on_each_member's_sign": {"agree": 2, "disagree": 0}, "on_each_pair's_order": {"agree": 0, "disagree": 1}}, "all methods": {"on_each_member's_sign": {"agree": 2, "disagree": 0}, "on_each_pair's_order": {"agree": 0, "disagree": 1}}, "rev-vdW-DF2 against r²SCAN+rVV10": {"on_each_member's_sign": {"agree": 2, "disagree": 0}, "on_each_pair's_order": {"agree": 0, "disagree": 1}, "mean_difference": -0.485, "mean_absolute_difference_as_percent_of_the_mean_size": 8.3, "mean_absolute_difference_in_changes_between_members_as_percent_of_their_mean_size": 141.7}, "RPBE against r²SCAN+rVV10": {"on_each_member's_sign": {"agree": 2, "disagree": 0}, "on_each_pair's_order": {"agree": 0, "disagree": 1}, "mean_difference": -1.86, "mean_absolute_difference_as_percent_of_the_mean_size": 31.8, "mean_absolute_difference_in_changes_between_members_as_percent_of_their_mean_size": 166.7}}}, {"quantity": "the reaction energy, to the product in the gas, in eV", "methods_and_checks": ["Plane-wave PAW DFT on slabs in the DFT code, with no zero-point terms. A learned potential proposed the structures, r²SCAN+rVV10 converged them, and any other method is a single point on those. This sort of step hasn't been checked against measurements. In a related check of 14 measured bonds of H, O, Cl and I atoms to metals, r²SCAN+rVV10 overbound by a mean 12% (28% in the four with a halogen), where RPBE erred by 5%. RPBE has no dispersion term, so can put a state that dispersion binds, as it does a large adsorbed molecule, far too high. The methods' agreement is therefore also counted without it."], "members": [{"member": "F", "note": "Its own record lists a doubt. It counts from a form of the surface 0.20 eV below the prepared one. One of its adsorbed product's ligands still sits in a hollow of the terrace.", "r²SCAN+rVV10": 5.75, "rev-vdW-DF2": 5.21, "RPBE": 3.76}, {"member": "Cl", "note": "Its own record lists a doubt.", "r²SCAN+rVV10": 6.2, "rev-vdW-DF2": 5.77, "RPBE": 4.08}], "agreement": {"margin": 0.03, "all methods but RPBE": {"on_each_member's_sign": {"agree": 2, "disagree": 0}, "on_each_pair's_order": {"agree": 1, "disagree": 0}}, "all methods": {"on_each_member's_sign": {"agree": 2, "disagree": 0}, "on_each_pair's_order": {"agree": 1, "disagree": 0}}, "rev-vdW-DF2 against r²SCAN+rVV10": {"on_each_member's_sign": {"agree": 2, "disagree": 0}, "on_each_pair's_order": {"agree": 1, "disagree": 0}, "mean_difference": -0.485, "mean_absolute_difference_as_percent_of_the_mean_size": 8.1, "mean_absolute_difference_in_changes_between_members_as_percent_of_their_mean_size": 24.4}, "RPBE against r²SCAN+rVV10": {"on_each_member's_sign": {"agree": 2, "disagree": 0}, "on_each_pair's_order": {"agree": 1, "disagree": 0}, "mean_difference": -2.06, "mean_absolute_difference_as_percent_of_the_mean_size": 34.4, "mean_absolute_difference_in_changes_between_members_as_percent_of_their_mean_size": 28.9}}}]}